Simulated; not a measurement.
{"formula": "TiNbSbO6", "space_group": "P-1", "property": "band gap under pressure", "method": {"name": "r²SCAN, from cells of slightly less and more volume with the shape and atoms relaxed, at 0 K", "program": "dft", "known_error": "In our tests of r²SCAN on nine mostly stiff crystals without moments, the gap's dE/d ln V was on average 1.0 eV from the measured one and its dE/dP 7 meV per GPa, though a soft crystal's error per GPa can be many times that."}, "notes": ["The slopes leave out spin–orbit coupling, which can change them.", "The remaining notes are on the crystal's structure and ground state.", "The gap in r²SCAN is typically 20 to 30% too narrow, by our tests."], "structure": {"cell": {"a": 4.847, "b": 5.523, "c": 8.641, "alpha": 91.48, "beta": 106.28, "gamma": 90.81}, "sites": [["Ti", "2i", 0.0691, 0.3227, 0.152], ["Nb", "2i", 0.4107, 0.1816, 0.848], ["Sb", "2i", 0.3011, 0.7439, 0.5014], ["O", "2i", 0.0952, 0.9237, 0.7768], ["O", "2i", 0.1754, 0.4317, 0.7751], ["O", "2i", 0.2211, 0.6531, 0.0603], ["O", "2i", 0.3397, 0.1536, 0.0622], ["O", "2i", 0.3501, 0.4164, 0.3616], ["O", "2i", 0.4852, 0.0853, 0.6358]], "relaxed_in": "r²SCAN", "starting_structure": "a calculated one from the Materials Project"}, "values": {"gap_slope_with_pressure_meV_per_GPa": 14.9, "gap_slope_with_log_volume_eV": -1.63, "least_direct_gap_slope_with_log_volume_eV": -1.63, "hydrostatic_bulk_modulus_GPa": 109}, "ground_state": {"method": "r²SCAN", "program": "dft", "energy_above_hull_meV_per_atom": 7, "band_gap_eV": 2.59, "band_gap_with_spin_orbit_eV": 2.59, "magnetic_order": "none"}, "notes_on_the_results": {"notes": ["With 2% less and more volume (steps of 0.02 in ln V), and the shape and atoms relaxed, the pressure changes by +2.25 and −2.11 GPa, which is a bulk modulus of 109 GPa. Each 1% of volume changes a by 0.21%, b by 0.44% and c by 0.35%, and the angles too.", "The r²SCAN gap changes by +31 meV when squeezed and by −34 meV when stretched, so dE/d ln V is −1.63 eV and dE/dP is 14.9 meV per GPa.", "The gap stays direct, so the least direct gap has nearly the same slope."]}, "run_times": {"this_property": ["r²SCAN relaxation in a fixed cell, 11 runs (18 atoms, 192 k-points): from 23 s (4 steps) to 47 s (9 steps) on 16 vCPUs (AMD EPYC), summing to 6.6 min.", "r²SCAN single point with band energies, 3 runs (18 atoms, bands at 96 k-points): from 9 s (48 k-points) to 14 s (60 k-points) on 16 vCPUs (AMD EPYC), summing to 35 s.", "Together these used 1.9 vCPU-hours."]}}